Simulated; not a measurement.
{"property": "adsorption energy", "adsorbate": "S", "adsorbate_name": "sulfur atom", "adsorbate_formula": "S", "surface": "bare W(110)", "series": ["Adsorption of single atoms on bare W(110), changing the element", "Adsorption of S on the close-packed faces of bare metals, changing the metal", "Adsorption of S on the metals, nitrides and oxides that meet in selective deposition, changing the surface"], "definition": "The energy of the slab with one adsorbate, less those of the relaxed clean slab and the free adsorbate, so that a negative one means binding. It has no zero-point, thermal or spin–orbit term.", "method": "Plane-wave PAW DFT, with a dipole correction and Gaussian smearing of 0.2 eV, extrapolated to none. r²SCAN+rVV10 relaxed the slabs at a cutoff of 570 eV with a Γ-centred 3×3 mesh. rev-vdW-DF2, vdW-DF2 and RPBE each relaxed the lowest structure and its references again, with no search of its own (so a looser form may be lower in it) and with the slab scaled to its own lattice, at 510 eV (570 for vdW-DF2). The free adsorbate is in a box, at Γ with 0.01 eV of smearing. The DFT code's cutoffs are the middle of a smooth edge, and its single points have its search for lower electronic states. The slab's runs have no spin, and that with the adsorbate was tested for a magnetic state.", "slab": "The slab was cut from the bulk crystal, with 4 atomic layers. The lowest 2 are held at the bulk's places. Its cell has 64 W, and one adsorbate on one side, which is 0.88 per nm².", "search": "The learned potential PET-MAD with D3 and another learned potential proposed poses from 128 starts and 8 further moves. DFT took a few steps in 1 trial, and went on to relax 1. The search didn't look for reactions with the surface or for sites beneath it, which may lie lower. Starts were put in contact, so a barrier may lie between the gas and a structure here.", "known_errors": "Against 21 measured energies of atoms, CH₃, CO and NO on late transition metals, most at a higher coverage than ours, r²SCAN+rVV10 failed our check. It missed them by 0.55 eV on average (23% of their mean), always binding too strongly, and changes between like cases by 0.14 eV (38%). The other methods' errors in the energies were 20% in rev-vdW-DF2, 8% in vdW-DF2 and 8% in RPBE. For CO and NO alone r²SCAN+rVV10's error was 51%, and it put CO on another site on 4 of 5 metals where it is measured on top. None of those adsorbates had S. Against the RPA on its own structures, on Cu, Ru, Mo and TiN, r²SCAN+rVV10 bound molecules more strongly by 0.42 eV on average (44%, in 38 cases), and atoms and radicals by 0.45 eV (12%, in 17). rev-vdW-DF2 did so by 21% and 13%. In 70 random cases, two searches that were at least as thorough as this one differed by over 0.05 eV in five (by up to 1.2 eV, or about 50%), and in a sixth only one of them found a minimum with the molecule whole. So a lower structure is missed in a few per cent or more. In 25 cases, 1.3 to 2 times the area moved the energy by 0.02 eV on average (1%), and 0.19 at most. On ten metallic faces two more held layers moved CO's and O's energies by 0.06 eV on average (2%), and by 0.13 at most.", "adsorption_energy_eV": {"r²SCAN+rVV10": -6.59, "rev-vdW-DF2": -6.33, "vdW-DF2": -5.41, "RPBE": -5.81}, "in_r²SCAN+rVV10": {"geometry": {"about": "A bond here is a distance within 0.4 Å of the sum of two covalent radii, or 0.3 Å with H.", "binding": "It is bonded to 4 W of the surface.", "bonds_to_the_surface": {"adsorbate S to surface W": {"ang": [2.39, 2.39, 2.77, 2.77], "bond_index_ICOBI": [0.58, 0.58, 0.28, 0.28]}}, "height_of_its_lowest_S_over_the_outermost_W_ang": 1.71, "largest_move_in_the_slab_but_for_H_ang": {"W": 0.09}, "shortest_distance_to_its_periodic_images_ang": 10.95}, "parts_of_the_energy_eV": {"straining_the_slab": 0.17, "joining_the_two_in_those_shapes": -6.76}, "rVV10's_term_within_the_whole_eV": -0.21, "bader_charges_e": {"net_on_the_adsorbate's_atoms": -0.91, "at_its_closest_bonds_before_and_after": {"surface W": [-0.06, 0.17]}}, "work_function_clean_and_covered_eV": [4.99, 4.96], "d_band_centre_of_the_clean_site_from_the_fermi_level_eV": {"W": 0.0}, "moments_muB": {"free_adsorbate": 2.0, "clean_slab": 0.0, "slab_with_the_adsorbate": 0.0, "of_which_on_the_adsorbate_by_hirshfeld": 0.0}, "vibrations": {"about": "Harmonic and unscaled. The slab is fixed but for atoms bonded to the adsorbate (unless 6.5 or more times as heavy as their partner), so some modes are partly the slab's. The zero-point change is with all of it fixed. The adsorbed list has only modes with over 12% of their kinetic energy on the adsorbate. Modes against the surface are rough, and those under 100 cm⁻¹ aren't listed.", "adsorbed_per_cm": [359], "change_of_zero_point_energy_on_adsorption_eV": 0.04}, "structure": {"about": "In Å, from the slab's nearest atom, with z along the outward normal.", "cell_ang": [[10.951, 0.0, 0.0], [-3.65, 10.325, 0.0], [0.0, 0.0, 24.0]], "adsorbate": ["S 0.97 1.37 1.70"], "nearest_atoms_of_the_slab": ["W 0.00 0.00 0.00", "W 1.93 2.73 0.00", "W -0.85 2.65 0.05", "W 2.78 0.09 0.05", "W 0.97 1.37 -2.17", "W 0.97 5.26 -0.02", "W -2.70 0.07 -0.02", "W 4.63 2.67 -0.02", "W 0.96 -2.52 -0.02", "W 0.06 3.94 -2.16"]}}, "as_the_other_functionals_relaxed_it": {"rev-vdW-DF2": {"lattice_longer_by_percent": 0.3, "bond_from_its_S_to_W_ang": 2.4}, "vdW-DF2": {"lattice_longer_by_percent": 2.7, "bond_from_its_S_to_W_ang": 2.46}, "RPBE": {"lattice_longer_by_percent": 1.1, "bond_from_its_S_to_W_ang": 2.42}}, "orbital_levels_from_the_vacuum_eV": {"about": "An empty level within 1.2 eV of the vacuum is left out.", "r²SCAN+rVV10": {"free_adsorbate": {"highest_filled": -6.37, "lowest_empty": -5.07}}}, "runs_below": "They are those on the slab with its adsorbate, and any that ran out of memory. The references' had like inputs, and are left out with their warnings. The first steps were stopped after six on purpose, which the DFT code can call a failure.", "run_times": ["relaxations with a learned potential, and not DFT (65 atoms): 6 s on one shared H100.", "search for poses with the learned potential PET-MAD-S 1.6.0 and D3 (65 atoms): 121 s on 16 vCPUs (Intel Xeon).", "r²SCAN+rVV10 first steps from several poses in the DFT code (65 atoms): 285 s on 8 vCPUs (AMD EPYC).", "r²SCAN+rVV10 forces at displaced structures, for vibrations, in the DFT code (65 atoms): 3,732 s on 8 vCPUs (AMD EPYC).", "r²SCAN+rVV10 single point (65 atoms): 549 s on 16 vCPUs (AMD EPYC).", "rev-vdW-DF2 relaxation (65 atoms): 140 s on 8 vCPUs (AMD EPYC).", "rev-vdW-DF2 single point (65 atoms): 95 s on 8 vCPUs (AMD EPYC).", "vdW-DF2 relaxation (65 atoms): 261 s on 8 vCPUs (AMD EPYC).", "vdW-DF2 single point (65 atoms): 106 s on 8 vCPUs (AMD EPYC).", "RPBE relaxation (65 atoms): 137 s on 8 vCPUs (AMD EPYC).", "RPBE single point (65 atoms): 73 s on 8 vCPUs (AMD EPYC)."]}